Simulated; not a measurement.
{"formula": "Cu2V2O7", "space_group": "C2/c", "property": "magnetic ground state among collinear orders", "method": {"name": "r²SCAN", "program": "dft", "known_error": "On insulators without a U in our tests, it told rightly whether a magnet has a net moment or is an antiferromagnet in 124 of 135, missed measured ordered moments by 0.4 μB on average, and gave an order to 9 of 22 that really have none. Its competing phases and elements may have used any of our builds. Put on one zero, their energies agreed within 0.13 meV per atom in nine of ten, but about one magnetic run in fifty ended in another state."}, "notes": ["The moments are spins alone, and a site's is that within a sphere whose radius is about 0.4 of its atom's shortest bond.", "A label such as O3 counts that element's sites, in the structure's order.", "A crystal with this formula and space group has been made, but this one began from another, predicted structure, and needn't have the same arrangement of atoms."], "caution": "Some of these results are doubtful; see the notes after them.", "values": {"magnetic_order": "antiferromagnetic", "kind_of_order_is_decided_in_this_method": true, "net_moment_μB_per_formula_unit": 0.0, "site_moments_μB": {"Cu": [0.55, -0.55], "O3": [0.07, -0.07]}, "list_of_orders": [{"order": "the ground state's order (spins opposed in all of the Cu–Cu pairs at 3.23 Å, all at 3.47 Å, none at 4.41 Å, all at 4.95 Å and none at 4.97 Å)", "energy_meV_per_magnetic_atom": -69}, {"order": "spins opposed in none of the Cu–Cu pairs at 3.23 Å, all at 3.47 Å, all at 4.41 Å, all at 4.95 Å and all at 4.97 Å", "energy_meV_per_magnetic_atom": -69}, {"order": "spins opposed in all of the Cu–Cu pairs at 3.23 Å, all at 3.47 Å, all at 4.41 Å, half at 4.95 Å and none at 4.97 Å", "energy_meV_per_magnetic_atom": -67}, {"order": "spins opposed in none of the Cu–Cu pairs at 3.23 Å, all at 3.47 Å, none at 4.41 Å, half at 4.95 Å and all at 4.97 Å", "energy_meV_per_magnetic_atom": -67}, {"order": "parallel spins", "energy_meV_per_magnetic_atom": 0}]}, "structure": {"cell": {"a": 7.638, "b": 10.344, "c": 6.947, "beta": 104.21}, "sites": [["Cu", "8f", 0.2185, 0.0156, 0.0455], ["V", "8f", 0.2112, 0.2437, 0.7045], ["O", "4e", 0, 0.7113, 0.25], ["O", "8f", 0.1387, 0.1774, 0.1231], ["O", "8f", 0.1872, 0.3509, 0.4875], ["O", "8f", 0.2106, 0.0754, 0.7846]], "relaxed_in": "r²SCAN", "starting_structure": "a calculated one from the Alexandria database"}, "ground_state": {"method": "r²SCAN", "program": "dft", "energy_above_hull_meV_per_atom": 54}, "notes_on_the_results": {"notes": ["By their coarse meshes of k-points, the list's energies can be several meV off.", "The crystal lies 54 meV per atom above another structure of this formula, a measured one (COD 9009357) in space group C2/c too but with its atoms arranged differently.", "Spins are opposed in all of the Cu–Cu pairs at 3.26 Å and in all at 3.49 Å. The spins form alternating (111) layers, 1.9 to 2.2 Å apart.", "This is the lowest state found from 13 collinear starts. The list's distances and energies, per Cu, are from rougher runs with fewer k-points, on the structure relaxed from parallel spins. With the two compared states relaxed and with the full k-points, this state lies 78 meV per Cu below parallel spins. The list leaves out further states, from −65 up.", "Without a U, the gap in r²SCAN of a compound with moments on an open d shell can be several times too narrow."]}}